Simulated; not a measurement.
{"step": "SiF2I2* → SiF2I* + I*", "face": "Mo₅Si₃(110)", "about": "Part of a network of reactions for the thermal atomic layer deposition of Mo5Si3 on itself. The slab was cut from the crystal at rev-vdW-DF2's lattice (a = 9.661, c = 4.905 Å), and is 6.8 Å thick, with its lowest 39% of atoms held and Si outermost. In rev-vdW-DF2 it had the lowest surface energy of 18 endings of 3 low-index faces that aren't polar, each in its smallest cell, at chemical potentials midway between those of the film's equilibria with its two neighbouring solids. In rev-vdW-DF2's tests of this slab with Cl, CO and an adatom, a finer k-mesh than the energies' moved an energy of adsorption by up to 0.01 eV (0.7%), a wider cell (where the site was the same) by 0.010 eV (0.5%), and more held layers by 0.11 eV (5.8%), where the percentages are of those energies' mean size.", "method": "Plane-wave PAW DFT in our DFT code. rev-vdW-DF2 made the structures and vibrations, from starts that learned potentials proposed, and r²SCAN+rVV10, optB88-vdW and RPBE are single points on those structures. optB88-vdW is close kin to rev-vdW-DF2, so their agreement shows little, and RPBE has no dispersion, so it binds large fragments too weakly. A star marks what is adsorbed. Each fragment is alone in its cell on a clean face, where a film that grows is crowded and rough. Energies are electronic, with no zero-point energy unless they say so. The slab is Mo30Si24, with its lowest 21 atoms held, in a cell of 1.01 nm² by 25 Å, with a dipole correction. Its k-mesh is 2×2 shifted for structures and 3×3 for energies, which are extrapolated from a Gaussian smearing of 0.2 eV. Each energy had a search for lower electronic states. rev-vdW-DF2's also tested for a magnet, and the other methods have spin only where it found one. Wavenumbers are with the slab held still, so by the reduced mass the stretch of a bond to one of its atoms is too low, by up to about half where that atom is much the lighter. Reactants and products are each at their lowest found, and apart, from runs that aren't among those timed here. For a metal complex that any cycle doses, a whole silane, H2, O2, O3 and N2O, that is only among the forms in which it lands from the gas. Free molecules and solids were relaxed in rev-vdW-DF2 too, in cells and meshes of their own, and each method has one cutoff for them and the slab. Atoms count as bonded within 1.22 times the sum of their covalent radii plus 0.1 Å, and hollows of different stacking aren't told apart.", "search": "The learned potential PET-MAD began 18 scans and 40 guesses with the bonds half made, and refined the lowest, which it also tried at 24 other places. Another learned potential climbed from 32 copies of the lowest tops. DFT tried 4 of the lowest paths, and a lower one may exist. Moves between sites and conformers are taken to be faster than the step. One calculator jumped between all these structures, which is the likely cause of any warning on its trajectory's energy.", "known_errors": ["Against 15 barriers of small molecules on Ru, Rh, Ir and NiAl, derived from measurements (three are those of functionals that match molecular beams, one of them RPBE), the mean absolute error was 0.41 eV (46% of the mean size) in rev-vdW-DF2, 0.50 (55%) in r²SCAN+rVV10, 0.35 (39%) in optB88-vdW and 0.16 (18%) in RPBE. On average rev-vdW-DF2 put the 7 from the gas 0.56 eV (77%) too low, the 5 splittings on the surface 0.29 eV (31%) too low and the 3 recombinations 0.28 eV (22%) too high. In rev-vdW-DF2, 29 differences between them of over 0.2 eV (0.87 on average) were 58% off, and 86% had the right sign. So rev-vdW-DF2 missed our pass mark (0.2 eV and 25%, with differences under 50% off and 85% right in sign). RPBE met it. Trends between faces are barely tested. No measured case had a halogen, a precursor or a large ligand, or was on Mo or a silicide.", "A random 162 steps were searched again on PET-MAD alone, about three times as hard and from another seed. In rev-vdW-DF2 its top was over 0.1 eV lower (about 14% of a typical barrier) in 24, and that much higher in 11. Only 10 of the lower ones were converged saddles that lead to the products, and those were at most 0.5 eV lower.", "As a test of the program alone, VASP made r²SCAN+rVV10 single points on the same structures for 1099 steps of smaller fragments without spin. Its barriers differed from our DFT code's by a mean 0.004 eV (0.6% of their mean size), and by at most 0.03."], "outcome": "The top is a saddle that was converged on DFT's forces, with a negative curvature along its mode. DFT relaxations from its two sides gave the structures before and after it. Those could stop at 0.05 eV/Å, so either may be a shelf and no true minimum.", "top_above_the_reactants_eV": {"rev-vdW-DF2": 0.14, "r²SCAN+rVV10": 0.23, "optB88-vdW": 0.13, "RPBE": 0.18, "range": "0.10 eV, 59% of their mean size (0.10 eV without RPBE)"}, "top_above_the_free_molecule_eV": {"rev-vdW-DF2": -0.45, "r²SCAN+rVV10": -0.36, "optB88-vdW": -0.49, "RPBE": 0.66, "range": "1.15 eV, 235% of their mean size (0.13 eV without RPBE)", "signs": "differ, but only by RPBE's"}, "reaction_energy_eV": {"rev-vdW-DF2": -1.9, "r²SCAN+rVV10": -1.92, "optB88-vdW": -1.87, "RPBE": -1.63, "range": "0.29 eV, 16% of their mean size (0.05 eV without RPBE)", "signs": "agree"}, "rates": {"about": "By transition-state theory, at kT/h over the highest in free energy of the top and the two sides, with no tunnelling, diffusion or count of equivalent paths. Where two fragments meet, a constant is per site, and is to be multiplied by both coverages. The adsorbate's atoms vibrate harmonically on a rigid slab, with imaginary modes and those under 50 cm⁻¹ raised to that, which understates the entropy of what is loosely bound.", "°C": [200, 300, 400], "forward": {"rev-vdW-DF2_zero_point_change_to_the_top_eV": -0.02, "rev-vdW-DF2_prefactor_over_the_top_at_300_°C_per_s": "2.9e+12", "log10_rate_constant_per_s": {"rev-vdW-DF2": [11.2, 11.4, 11.6], "r²SCAN+rVV10": [10.2, 10.6, 10.9], "optB88-vdW": [11.2, 11.4, 11.6], "RPBE": [10.7, 11.0, 11.2], "range": [1.0, 0.8, 0.7], "range_without_RPBE": [1.0, 0.8, 0.7]}}, "backward": {"rev-vdW-DF2_zero_point_change_to_the_top_eV": -0.01, "rev-vdW-DF2_prefactor_over_the_top_at_300_°C_per_s": "7.8e+12", "log10_rate_constant_per_s": {"rev-vdW-DF2": [-8.7, -4.9, -2.2], "r²SCAN+rVV10": [-9.9, -5.9, -3.1], "optB88-vdW": [-8.3, -4.6, -2.0], "RPBE": [-6.4, -3.0, -0.6], "range": [3.5, 2.9, 2.5], "range_without_RPBE": [1.6, 1.3, 1.1]}}, "from_the_gas": {"about": "Of an ideal gas that is trapped at every collision, and then either leaves or takes this step, on 15 sites a nm².", "collisions_per_site_and_s_at_10_Pa": [4500.0, 4100.0, 3800.0], "log10_chance_per_collision": {"rev-vdW-DF2": [-0.4, -0.9, -1.3], "r²SCAN+rVV10": [-1.1, -1.6, -1.9], "optB88-vdW": [-0.2, -0.6, -0.9], "RPBE": [-12.0, -10.6, -9.5], "range": [11.8, 10.0, 8.6], "range_without_RPBE": [0.9, 1.0, 1.0]}}}, "in_rev-vdW-DF2": {"apart": {"SiF2I2*": "I to 2 Mo", "SiF2I*": "Si to 1 Mo and 1 Si; I to 1 Mo", "I*": "I to 2 Mo"}, "along_the_path": {"before": {"eV_against_the_top_on_the_structures_mesh": -0.09, "parting_Si2–I4_Å": 2.61, "bonded": "I to 2 Mo"}, "top": {"eV_against_the_top_on_the_structures_mesh": 0.0, "parting_Si2–I4_Å": 2.79, "bonded": "I to 2 Mo"}, "after": {"eV_against_the_top_on_the_structures_mesh": -0.97, "parting_Si2–I4_Å": 3.55, "bonded": "Si to 1 Si; I to 2 Mo"}}, "at_the_top": {"bonds_to_the_slab_Å": {"I4–Mo(s)": [2.77, 2.77]}, "own_bonds_Å": {"F1–Si2": 1.61, "Si2–F3": 1.61, "Si2–I4": 2.79, "Si2–I5": 2.47}, "bader_charge_e": -0.22, "bader_charges_e": {"F1": -0.87, "Si2": 2.11, "F3": -0.85, "I4": -0.2, "I5": -0.4}, "work_function_eV": {"clean": 4.92, "with_it": 4.83}, "d_band_centre_of_the_bonded_atoms_when_clean_eV": -0.32, "largest_move_of_a_slab_atom_Å": 0.12, "wavenumbers_cm-1": "71i 15 24 31 53 68 83 103 131 145 181 326 364 790 850", "structure_Å": "F1 0.00 0.00 2.27; Si2 -1.52 0.32 2.68; F3 -1.36 1.28 3.96; I4 -3.41 1.99 1.50; I5 -2.65 -1.74 3.48; Mo(s) -2.36 2.87 -0.90; Mo(s) -4.22 0.86 -0.90"}}, "notes": ["SiF2I2* is taken as it lands from the gas, with no full bond from its Si to the slab. A form with one may be much lower, and may be the one in which it lands on another face.", "In RPBE the reactant lies above the free molecule at this structure, so that method's rates here mean little."], "run_times": ["a search for a fragment's poses with the learned potential PET-MAD (59 atoms): 477 s on 16 vCPUs (Intel Xeon).", "a search for a step's saddles with the learned potential PET-MAD (59 atoms): 1,752 s on 16 vCPUs (AMD EPYC).", "rev-vdW-DF2 search for a saddle and its ends in our DFT code, with the learned potential PET-MAD choosing the steps, 2 runs (59 atoms): 340 to 589 s each on 16 vCPUs (AMD EPYC).", "rev-vdW-DF2 relaxation of a slab in our DFT code (54 atoms): 20 s on 16 vCPUs (AMD EPYC).", "rev-vdW-DF2 single point on a slab in our DFT code, with a search for lower electronic states, 3 runs (54 to 59 atoms): 17 to 204 s each on 16 vCPUs (AMD EPYC, Intel Xeon).", "r²SCAN+rVV10 single point on a slab in our DFT code, with a search for lower electronic states, 2 runs (54 to 59 atoms): 51 to 192 s each on 16 vCPUs (AMD EPYC).", "optB88-vdW single point on a slab in our DFT code, with a search for lower electronic states, 2 runs (54 to 59 atoms): 41 to 61 s each on 16 vCPUs (Intel Xeon).", "RPBE single point on a slab in our DFT code, with a search for lower electronic states, 2 runs (54 to 59 atoms): 23 to 41 s each on 16 vCPUs (Intel Xeon).", "searches for saddles and their ends with a learned potential, and not DFT (59 atoms): 27 s on one shared H100.", "rev-vdW-DF2 force constants of an adsorbate by finite differences in our DFT code (59 atoms): 308 s on 16 vCPUs (AMD EPYC)."]}